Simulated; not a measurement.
{"formula": "SrAuZn2Si", "space_group": "Imm2", "property": "plasma frequency and Fermi velocity", "method": {"name": "r²SCAN", "program": "The DFT code and BoltzTraP2 26.3.1", "known_error": "In our tests on 28 metals, its plasma frequencies missed the measured ones by 13% in the median and were mostly too high, most of all in the magnets Fe and FeSn, at 1.7 and 2.6 times the measured."}, "notes": ["BoltzTraP2 interpolated the bands from 320 irreducible k-points. The sums over the Fermi surface are at 300 K, without spin–orbit coupling. The plasma frequency is Drude's, unscreened. All electrons are taken to have one mean free path λ, which isn't calculated. Correlations that make electrons heavier are left out."], "structure": {"cell": {"a": 4.316, "b": 4.386, "c": 10.48}, "sites": [["Sr", "2a", 0, 0, 0], ["Au", "2b", 0, 0.5, 0.2572], ["Zn", "2a", 0, 0, 0.612], ["Zn", "2b", 0, 0.5, 0.7514], ["Si", "2a", 0, 0, 0.3765]], "relaxed_in": "r²SCAN", "starting_structure": "a calculated one from the Alexandria database"}, "values": {"plasma_frequency_eV": 5.4, "rms_fermi_velocity_1e5_m_per_s": 8.34, "resistivity_times_mean_free_path_1e-16_ohm_m2": 14.6, "lowest_plasma_frequency_eV": 4.86, "highest_plasma_frequency_eV": 6.07, "resistivity_times_mean_free_path_along_best_axis_1e-16_ohm_m2": 12.9, "resistivity_times_mean_free_path_along_worst_axis_1e-16_ohm_m2": 16.7}, "ground_state": {"method": "r²SCAN", "program": "dft", "energy_above_hull_meV_per_atom": 63, "magnetic_order": "none"}, "notes_on_the_results": {"notes": ["The plasma frequency is 6.07 eV along c, 5.18 along b and 4.86 along a, with a root mean square of 5.40. On their own k-mesh, these sums have 0.32 states per eV and atom at the Fermi level.", "The resistivity times λ is 12.9 × 10⁻¹⁶ Ω m² along c, 14.7 along b and 16.7 along a, with a harmonic mean of 14.6."]}, "run_times": {"this_property": ["r²SCAN single point with band energies, 3 runs (5 atoms, 480 k-points): from 37 s (bands at 152 k-points) to 42 s (bands at 320 k-points) on 4 vCPUs (Intel Xeon), summing to 2.0 min.", "BoltzTraP2, band interpolation and Boltzmann transport, 2 runs (5 atoms, 4 bands): 9 s (152 irreducible k-points) and 10 s (320 irreducible k-points) on 4 vCPUs (Intel Xeon).", "Together these used 9.3 vCPU-minutes."]}}